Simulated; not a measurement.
{"formula": "Sr2MgTeO6", "space_group": "C2/m", "property": "point defect", "of": {"defect": "interstitial H"}, "method": {"name": "r²SCAN supercell at one k-point, searched from several starting structures in PBEsol, corrected for its size, and set against HSE06's band edges", "program": "VASP 6.6.1, with our DFT code for the band edges and the permittivity, and pydefect 0.10.1 for the correction", "known_error": "This sort of defect wasn't checked systematically, but donors' levels deeper than 0.1 eV were 0.4 eV from measured ones on average, and anion vacancies' 0.6 eV; formation energies were 0.5 eV off for Schottky and Frenkel pairs, nearly all in halides, and a like calculation of neutral oxygen vacancies was 0.8 eV off."}, "notes": ["Charges from +1 to −1 were calculated, in a supercell of 60 atoms whose images lie 9.7 Å apart. There, at one mean-value k-point, away from Γ, VASP relaxed twelve defect structures with PBEsol, and then, with r²SCAN, the best at each charge that the defect held. A relaxation stops, often at its first step in the second functional, once it is predicted to gain under 4 meV more in the first or 8 meV in the second, and that gain is counted. One that runs out of steps may have up to 50 meV left. The size correction (after Kumagai and Oba) uses a static permittivity of 12.9 to 15.8 by axis.", "Only its likeliest places were calculated, so a lower one may have been missed. Only the nearest neighbours are listed, so longer bonds may be left out. HSE06 often makes so wide a gap too narrow, by a few tenths of an eV or, in the widest, by over 2 eV, so levels may lie further from one edge or both than is given, and one just inside the true gap may be missed. The edges' error also passes into the formation energies of charged states, and of those with a shallow or localised carrier.", "The remaining notes are on the crystal's structure and ground state.", "The gap in r²SCAN is typically 20 to 30% too narrow, by our tests."], "caution": "Some of these results are doubtful; see the notes after them.", "structure": {"cell": {"a": 9.694, "b": 5.596, "c": 5.63, "beta": 125.43}, "sites": [["Sr", "4i", 0.2499, 0, 0.7481], ["Mg", "2a", 0, 0, 0], ["Te", "2d", 0, 0.5, 0.5], ["O", "4i", 0.2594, 0, 0.2133], ["O", "8j", 0.024, 0.2584, 0.2842]], "relaxed_in": "r²SCAN", "starting_structure": "a calculated one from the Materials Project"}, "values": {"host_band_gap_eV": 4.58, "stable_charges": [1, 0], "further_charges_may_be_stable": true, "transition_levels": [{"charges": "+1/0", "above_valence_band_eV": null, "below_conduction_band_eV": null}], "formation_energy_with_fermi_level_at_valence_band_top_eV": {"+1": -1.31, "0": null, "-1": 6.72}, "formation_energy_with_fermi_level_in_mid_gap_eV": 0.98, "growth_for_these_energies": {"favours_the_defect": "most", "chemical_potentials_from_elements_at_0_K_eV": {"H": -0.71}, "in_equilibrium_with": ["H₂ gas at 1000 K and 1 bar"]}, "unpaired_electrons": {"+1": 0, "0": 1}}, "ground_state": {"method": "r²SCAN", "program": "our DFT code", "energy_above_hull_meV_per_atom": 0, "magnetic_order": "none"}, "notes_on_the_results": {"notes": ["Aligned by the mean electrostatic potential, HSE06's valence-band top lies 0.84 eV below r²SCAN's, and its conduction-band bottom 0.27 eV above r²SCAN's, whose gap is 3.47 eV with the supercell's settings. These values leave out spin–orbit coupling, which hardly changes the ground state's gap. Unless it is said below, a deep level stays put while those edges move, so its depth changes by that edge's shift.", "It isn't known whether the defect can turn negative.", "At a charge of +1, it has 1 O at 1.01 Å. At a charge of 0 the defect has the localised electron. 29% of its orbital is on one Te, with 57% in all on five O nearby. The Te's 6 bonds to O, of 1.89 to 2.05 Å, lengthen by between 0.02 and 0.24 Å.", "At a charge of −1 it or the atoms near it can rearrange, but the best such structure that was found misses being stable by 0.00 eV where it comes nearest: it has 1 O at 0.96 Å.", "The following capture's numbers are only for information, and aren't settled, since the energy of one of its two charges isn't. At a charge of 0 the defect can capture a hole from the valence-band top, which frees 3.45 eV. The atoms then move, by 2.3 amu^½ Å in mass-weighted distance, and give 1.60 eV to phonons, so the emission peaks at 1.85 eV. Of that relaxation, 0.44 eV is the correction for the cell's size, mostly for the ions' polarisation beyond it. The motion and its forces are only those within the cell. By the forces that set off that motion, the phonons' mean energy is 76 meV, and so the Huang–Rhys factor is 21. That makes the band 0.82 eV wide at half its height in the cold, and 0.87 eV at 300 K. The two states' parabolas cross 0.53 eV up, which is the classical barrier to capture without light. Any error in HSE06's gap passes into these energies.", "At a charge of 0 the electron is loosely trapped. In our tests such ones came out up to 1.1 eV deeper than in HSE06, so that charge's energy and levels aren't settled.", "These numbers aren't settled, and are only for information. With the Fermi level at the valence-band top, the formation energy came out at 2.14 eV at a charge of 0. A localised carrier's energy is from an orbital of the distorted cell without it, and moves with its band edge from r²SCAN to HSE06. Counted from the valence-band top, the runs put the level (+1/0) at 3.45 eV.", "H₂ is taken as no richer than at 1000 K and 1 bar, and all else is at 0 K. Steam and hydrogen's other gaseous compounds are counted only as solids at 0 K, so in a crystal that hydrogen reduces easily the true formation energy is higher. With the Fermi level less than 1.31 eV above the valence-band top its energy is below zero, so it would form until it had pushed the Fermi level back."]}, "run_times": {"this_property": ["Our DFT code, r²SCAN single point (10 atoms, 4×4×4 k-mesh): 4 s on 4 vCPUs (Intel Xeon 6975P-C).", "Our DFT code, HSE06 single point with band energies (10 atoms, 48 k-points, bands at 2 k-points): 35 s on 16 vCPUs (AMD EPYC).", "Our DFT code, r²SCAN single point with band energies (10 atoms, 162 k-points, bands at 4 k-points): 7 s on 4 vCPUs (AMD EPYC).", "Our DFT code, r²SCAN DFPT Γ-point phonons, permittivity and Born charges with their ground state (10 atoms, 4×4×4 k-mesh, further k-points of its own for the field's response): 88 s on 4 vCPUs (Intel Xeon Platinum 8488C).", "pydefect, finite-size charge corrections, 16 runs: 2 to 3 s each on 4 vCPUs, summing to 40 s.", "Its runs, timed or not, include those on the perfect crystal, and any on an element, but not those behind its hull of competing phases."]}}